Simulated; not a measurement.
{"formula": "Ba4Ta2WO12", "space_group": "R3m", "property": "large polarons", "method": {"name": "r²SCAN, by Fröhlich's model and Feynman's solution of it, from the band masses, the Born charges and the vibrations at Γ", "program": "dft", "known_error": "In our tests on six simple semiconductors and halides, the electrons' coupling lay within 20% of the value that follows from measurements in five (listed by Devreese, arXiv:cond-mat/0004497) and was half of it in CuCl (whose measured phonon we took from memory), and holes, edges of d or f bands and compounds of Pb, Bi or Po weren't tested."}, "notes": ["Spin–orbit coupling is left out. Where an edge is made of the levels of Ta or W, other than s levels, it can change that carrier's mass severalfold, and the other values change with the mass.", "Masses are in electron masses, at the polar phonons' energy from each band edge, and α is the Fröhlich coupling. The model leaves out short-range forces, which can trap a carrier whatever its α.", "Here k is in the reciprocal vectors of the cell that is given.", "The remaining notes are on the crystal's structure and ground state.", "In a wide-gap oxide of Ti, V, Nb, Ta, Mo or W, the gap in r²SCAN is typically 0 to 15% below the measured edge of absorption, by our tests.", "With spin–orbit coupling a gap in r²SCAN is usually too narrow, so it needn't be nearer the real one than the gap without."], "values": {"electron_frohlich_coupling": 3.73, "electron_polaron_binding_meV": 236, "electron_polaron_mass_m_e": null, "hole_frohlich_coupling": null, "hole_polaron_binding_meV": null, "hole_polaron_mass_m_e": null, "mean_longitudinal_polar_phonon_meV": 61}, "structure": {"cell": {"a": 5.779, "c": 28.181}, "sites": [["Ba", "3a", 0, 0, 0], ["Ba", "3a", 0, 0, 0.1505], ["Ba", "3a", 0, 0, 0.4218], ["Ba", "3a", 0, 0, 0.5782], ["Ta", "3a", 0, 0, 0.2883], ["Ta", "3a", 0, 0, 0.7105], ["W", "3a", 0, 0, 0.8671], ["O", "9b", 0.1634, 0.8366, 0.7418], ["O", "9b", 0.1639, 0.8361, 0.3269], ["O", "9b", 0.1654, 0.8346, 0.9137], ["O", "9b", 0.1754, 0.8246, 0.5026]], "relaxed_in": "r²SCAN", "starting_structure": "a guess, made by putting other elements into another crystal's structure, and relaxing or resizing it with learned potentials"}, "ground_state": {"method": "r²SCAN", "program": "dft", "energy_above_hull_meV_per_atom": 0, "magnetic_order": "none"}, "notes_on_the_results": {"notes": ["ε∞ is 4.44 and ε₀ is 53.8, and 1/ε∞ − 1/ε₀, as a mean over directions, is 0.205. The longitudinal polar modes that screen most lie between 32 and 98 meV. One mean stands for them only roughly.", "Electrons, at Γ: the conductivity mass is 1.5, and α uses ⟨√m⟩² = 1.4. Summed over the polar modes, α is 3.73, and with a mean phonon of 60 meV the length √(ħ/2mω) is 6.8 Å. The polaron is bound by 236 meV, and its mass is 4.0. With the band's anisotropy, the coupling adds to the polaron's mass, to first order, as α = 4.22 would in a round band. By direction and band, the masses run from about 0.94 to 7.2 or more, so one mass stands for them only roughly. The band is no ellipsoid, and by a rough estimate its warping could change the polaron's mass by over a fifth. So the polaron's mass counts as no value.", "Holes, at Γ: the conductivity mass is 6.1, and α uses ⟨√m⟩² = 5.0, over 3 bands. Summed over the polar modes, α is 7.10, and with a mean phonon of 60 meV the length √(ħ/2mω) is 3.6 Å. The polaron is bound by 496 meV, and its mass is 130. With the band's anisotropy, the coupling adds to the polaron's mass, to first order, as α = 8.33 would in a round band. The bands' mixing, which is left out, would make the polaron heavier. By direction and band, the masses run from about 1.2 to 33 or more, so one mass stands for them only roughly. The polaron's binding and mass are unsure, since so strongly coupled a carrier may well trap itself and hop, which a large polaron's model doesn't describe. Many carriers would lie further from the edge than the band was followed, so the conductivity mass and the polaron's mass are rough. None of these numbers for the holes counts as a value, since in some directions their band turns back short of the energy at which its mass is fitted, so that the fitted masses jump from one direction to the next, and since in r²SCAN another valley at a point near k = (0.15, 0, 1.44), or a flat stretch of the band, lies within 0.05 eV of their edge, and the model leaves that out.", "Each band within 0.12 eV of an edge is calculated out to 0.4 Å⁻¹ from it, and interpolated smoothly between the calculated directions. The conductivity mass is from the carriers' mean squared speed in those bands, by Boltzmann's weights. Their kT is set to two fifths of the phonons' energy, so that a parabolic band's current would be carried at that energy.", "For the coupling and the range of masses, a band is taken as a parabola in each direction, which understates α and the polaron's mass where it flattens further out. Where it doesn't reach the phonons' energy, the parabola is fitted where it comes nearest to that, and is rough. In the coupling, a split-off band counts by its Boltzmann factor at 300 K, or is left out if it's over 0.04 eV away and flat in some direction. A polaron's mass is the conductivity mass times the factor that Feynman's whole solution gives for the ellipsoid that best fits its band."]}, "run_times": {"this_property": ["r²SCAN DFPT Γ-point phonons, permittivity and Born charges with their ground state (19 atoms, 32 k-points, further k-points of its own for the field's response): 31 s on 16 vCPUs (AMD EPYC).", "r²SCAN single point with band energies (19 atoms, 32 k-points, bands at 56 k-points): 11 s on 16 vCPUs (AMD EPYC).", "r²SCAN single point with band energies, 2 runs (19 atoms, 32 k-points, bands at 11 k-points): 14 to 18 s each on 4 vCPUs (AMD EPYC).", "r²SCAN single point with band energies (19 atoms, 32 k-points, bands at 169 k-points): 1.7 min on 4 vCPUs (Intel Xeon).", "Together these used 20 vCPU-minutes."]}}